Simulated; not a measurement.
{"formula": "LaPd4Zn8", "space_group": "I4/mmm", "property": "electric field gradients and quadrupole couplings", "method": {"name": "r²SCAN", "program": "our DFT code", "known_error": "In our tests on 74 crystals, 83 quadrupole couplings of various elements lay typically 10% from the measured ones, and within 25% four times in five, though small ones can be far off."}, "notes": ["The gradients are for atoms at rest. Vzz is the tensor's principal value of largest size. A coupling is the size of eQVzz/h, for the isotope's tabulated quadrupole moment Q (Stone, IAEA, INDC(NDS)-0833, 2021). A site's number counts its element's sites in the structure's order.", "The gradient at Pd is what is left of large parts that cancel. In our repeats of gradients over 0.3 × 10²¹ V/m² that passed our other checks, our DFT code's and VASP's sizes differed by over a quarter at 3 of 36 sites of Pd and 12 of 55 of Pt."], "caution": "Some of these results are doubtful; see the notes after them.", "structure": {"cell": {"a": 8.802, "c": 5.418}, "sites": [["La", "2a", 0, 0, 0], ["Pd", "8f", 0.25, 0.25, 0.25], ["Zn", "8i", 0.3527, 0, 0], ["Zn", "8j", 0.276, 0.5, 0]], "relaxed_in": "r²SCAN", "starting_structure": "a calculated one from the Alexandria database"}, "values": {"sites": {"La": {"Vzz_1e21_V_per_m2": 9.08, "asymmetry": 0.0, "Vzz_axis": "along c", "isotope": "139La", "quadrupole_coupling_size_MHz": 45.2, "highest_NQR_line_MHz": 9.69}, "Pd": {"Vzz_1e21_V_per_m2": -7.26, "asymmetry": 0.13, "isotope": "105Pd", "quadrupole_coupling_size_MHz": 116, "highest_NQR_line_MHz": 34.6}, "Zn1": {"Vzz_1e21_V_per_m2": -3.83, "asymmetry": 0.34, "isotope": "67Zn", "quadrupole_coupling_size_MHz": 11.3, "highest_NQR_line_MHz": 3.32}, "Zn2": {"Vzz_1e21_V_per_m2": -5.95, "asymmetry": 0.4, "isotope": "67Zn", "quadrupole_coupling_size_MHz": 17.5, "highest_NQR_line_MHz": 5.11}}}, "ground_state": {"method": "r²SCAN", "program": "our DFT code", "energy_above_hull_meV_per_atom": 67, "magnetic_order": "none"}, "notes_on_the_results": {"notes": ["At Pd, Zn1 and Zn2, a coarser mesh of k-points may change the gradient by up to a quarter, or by 0.04 × 10²¹ V/m² where it is small."]}, "run_times": {"this_property": ["Our DFT code, r²SCAN single point with electric field gradients (13 atoms, 864 k-points): 16 s on 16 vCPUs (Intel Xeon).", "Our DFT code, r²SCAN single point with electric field gradients (13 atoms, 500 k-points): 33 s on 4 vCPUs (Intel Xeon).", "Together these used 6.5 vCPU-minutes."]}}